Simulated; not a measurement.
{"formula": "Y2Ru2Ga", "space_group": "Immm", "property": "plasma frequency and Fermi velocity", "method": {"name": "r²SCAN", "program": "The DFT code and BoltzTraP2 26.3.1", "known_error": "In our tests on 28 metals, its plasma frequencies missed the measured ones by 13% in the median and were mostly too high, most of all in the magnets Fe and FeSn, at 1.7 and 2.6 times the measured."}, "notes": ["BoltzTraP2 interpolated the bands from 2325 irreducible k-points. The sums over the Fermi surface are at 300 K, without spin–orbit coupling. The plasma frequency is Drude's, unscreened. All electrons are taken to have one mean free path λ, which isn't calculated. Correlations that make electrons heavier are left out."], "structure": {"cell": {"a": 4.156, "b": 5.687, "c": 8.454}, "sites": [["Y", "4i", 0, 0, 0.2926], ["Ru", "4g", 0, 0.2783, 0], ["Ga", "2b", 0, 0.5, 0.5]], "relaxed_in": "r²SCAN", "starting_structure": "a calculated one from the Open Quantum Materials Database"}, "values": {"plasma_frequency_eV": 3.75, "rms_fermi_velocity_1e5_m_per_s": 3.88, "resistivity_times_mean_free_path_1e-16_ohm_m2": 15.2, "lowest_plasma_frequency_eV": 2.86, "highest_plasma_frequency_eV": 4.32, "resistivity_times_mean_free_path_along_best_axis_1e-16_ohm_m2": 13.1, "resistivity_times_mean_free_path_along_worst_axis_1e-16_ohm_m2": 21.5}, "ground_state": {"method": "r²SCAN", "program": "dft", "energy_above_hull_meV_per_atom": 8, "magnetic_order": "none"}, "notes_on_the_results": {"notes": ["The plasma frequency is 4.32 eV along b, 3.92 along a and 2.86 along c, with a root mean square of 3.75. On their own k-mesh, these sums have 0.72 states per eV and atom at the Fermi level.", "The resistivity times λ is 13.1 × 10⁻¹⁶ Ω m² along b, 13.5 along a and 21.5 along c, with a harmonic mean of 15.2."]}, "run_times": {"this_property": ["r²SCAN single point with band energies, 5 runs (5 atoms, 576 k-points): from 14 s (bands at 136 k-points) to 21 s (bands at 320 k-points) on 4 vCPUs (AMD EPYC), summing to 95 s.", "r²SCAN single point with band energies, 2 runs (5 atoms, 576 k-points): 13 s (bands at 911 k-points) and 19 s (bands at 2,325 k-points) on 16 vCPUs (AMD EPYC).", "BoltzTraP2, band interpolation and Boltzmann transport, 4 runs (5 atoms, 5 bands): from 5 s (136 irreducible k-points) to 29 s (2,325 irreducible k-points) on 4 vCPUs (Intel Xeon), summing to 46 s.", "Together these used 18 vCPU-minutes."]}}